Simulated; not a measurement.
{"formula": "K2PmErTe4", "space_group": "P2/m", "property": "orbital make-up of the electronic states", "method": {"name": "r²SCAN+rVV10, with Löwdin's projections of the states", "program": "our DFT code", "known_error": "In our tests on 61 crystals, our DFT code and VASP agreed within 0.05 eV on a centre and 1 point on a share nine times in ten, but another choice of orbitals often changes a share by 10 to 60% of itself, and typically moves a centre by 0.1 eV, or by 0.3 for an early metal's d and 0.7 for a metal's p."}, "notes": ["Our DFT code projects the states on free atoms' orbitals, made orthogonal by Löwdin's method, and our own script averages over energy, so counts and shares are approximate.", "A shell's centre is the mean energy of the middle 80% of its filled states, over all its element's atoms, and its marks are the means around their 10% and 90% points. Its count includes its share of the bonds, so a formally empty shell has one too.", "Energies are from the valence-band top, and states are counted down to −17 eV. A shell may have gaps between its marks, so its centre is a mean and needn't be a level. Weight in a distant band can pull a mark far out, and the centre too.", "The shares of the highest filled and the lowest empty state are means over any states that are degenerate with them. Those within 0.3 eV can differ, since a flatter band nearby can outweigh that state.", "The rest of the states lies in shells that aren't named, such as most elements' outer s, or in no orbital, as between the atoms. Most metals' empty p shells aren't projected on, so their neighbours' counts and shares take in part of that weight.", "The d shells of Pm and Er are wide enough to take in part of the neighbours' states, so their weight in the filled states can be too high.", "These states are calculated without spin–orbit coupling, which would split Te 5p.", "The remaining notes are on the crystal's structure and ground state.", "Pm and Er are calculated as trivalent, with their 4f electrons held in the core, so those moments and levels are left out. Their PAW files are pslibrary's, regenerated with an added f projector that was set by agreement with VASP.", "The gap in r²SCAN+rVV10 is typically 20 to 30% too narrow, by our tests.", "With spin–orbit coupling a gap in r²SCAN+rVV10 is usually too narrow, so it needn't be nearer the real one than the gap without.", "The ground state's values with spin–orbit coupling are our DFT code's without it, plus the changes that VASP finds in r²SCAN, since our DFT code can't add it with our PAW files that hold 4f electrons in the core."], "caution": "The crystal's structure or ground state is in some doubt; see the notes after the results.", "values": {"filled_shells": {"K 3p": {"electrons_per_atom": 6.0, "centre_eV": -13.78, "lower_mark_eV": -13.9, "upper_mark_eV": -13.7}, "Pm 5d": {"electrons_per_atom": 1.9, "centre_eV": null, "lower_mark_eV": null, "upper_mark_eV": -1.2}, "Er 5d": {"electrons_per_atom": 1.8, "centre_eV": null, "lower_mark_eV": null, "upper_mark_eV": -1.2}, "Te 5s": {"electrons_per_atom": 1.7, "centre_eV": -10.12, "lower_mark_eV": -10.5, "upper_mark_eV": -9.8}, "Te 5p": {"electrons_per_atom": 4.8, "centre_eV": -1.7, "lower_mark_eV": -2.8, "upper_mark_eV": -0.7}}, "shares_within_0.3_eV_of_the_valence_band_top_percent": {"Te 5p": 95, "Pm 5d": 2, "Er 5d": 2, "the rest": 2}, "shares_within_0.3_eV_of_the_conduction_band_bottom_percent": {"Pm 5d": 48, "Er 5d": 30, "Te 5p": 8, "the rest": 14}, "shares_of_the_highest_filled_state_percent": {"Te 5p": 99, "the rest": 1}, "shares_of_the_lowest_empty_state_percent": {"Pm 5d": 43, "Er 5d": 37, "Te 5p": 6, "the rest": 14}}, "structure": {"cell": {"a": 7.777, "b": 4.487, "c": 8.509, "beta": 107.72}, "sites": [["K", "1a", 0, 0, 0], ["K", "1e", 0.5, 0.5, 0], ["Pm", "1f", 0, 0.5, 0.5], ["Er", "1g", 0.5, 0, 0.5], ["Te", "2m", 0.2457, 0, 0.7151], ["Te", "2n", 0.2701, 0.5, 0.2888]], "relaxed_in": "r²SCAN+rVV10", "starting_structure": "a calculated one from the Alexandria database"}, "ground_state": {"method": "r²SCAN+rVV10", "program": "our DFT code", "energy_above_hull_meV_per_atom": 3, "magnetic_order_without_4f_moments": "none"}, "notes_on_the_results": {"notes": ["Part of Pm 5d lies far down, among the s bands, which pull its lower mark down to −8.3 eV, and can pull its centre too, which comes out at −2.37 eV, so neither is given as a value.", "Part of Er 5d lies far down, among the s bands, which pull its lower mark down to −9.0 eV, and can pull its centre too, which comes out at −2.50 eV, so neither is given as a value.", "The highest energy at which K 3p holds most of the states is −13.62 eV, and the next band begins 2.75 eV above that.", "The remaining notes are on the crystal's structure and ground state.", "The ground state's band edges weren't searched for again with spin–orbit coupling, so its gap with that may be too wide."]}, "run_times": {"this_property": ["Our DFT code, r²SCAN+rVV10 single point with density of states (8 atoms, 72 k-points, 728-point k-mesh for the density of states): 57 s on 16 vCPUs (Intel Xeon)."]}}